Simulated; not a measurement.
{"formula": "ZnZr(SO4)3", "space_group": "R3c", "property": "surface energy and band edges", "of": {"face": "(1 0 -1 4)", "terminations": ["ZrO2, with O at 0.35 Å beneath it as cut", "ZnO2, with O at 0.39 Å beneath it as cut"]}, "method": {"name": "r²SCAN on a slab", "program": "dft"}, "notes": ["The cut breaks 3.6 Zn–O (2.05 Å) and 3.6 Zr–O (2.06 Å) bonds per nm², for the two new faces together.", "The slab's two sides differ, so its energy and stress are their means, and any pair of numbers is in the order of the terminations.", "The slab is bare and stoichiometric. A learned potential (PET-OMat) chose its cut.", "The remaining notes are on the crystal's structure and ground state.", "The gap in r²SCAN is typically 20 to 30% too narrow, by our tests."], "caution": "Some of these results are doubtful; see the notes after them.", "values": {"mean_surface_energy_J_per_m2": null, "ionisation_energy_eV": null, "electron_affinity_eV": null}, "structure": {"cell": {"a": 8.74, "c": 22.583}, "sites": [["Zn", "6a", 0, 0, 0.0005], ["Zr", "6a", 0, 0, 0.2105], ["S", "18b", 0.0121, 0.2945, 0.1021], ["O", "18b", 0.0285, 0.2083, 0.7615], ["O", "18b", 0.0384, 0.2132, 0.0501], ["O", "18b", 0.1534, 0.4644, 0.8222], ["O", "18b", 0.1598, 0.4693, 0.112]], "relaxed_in": "r²SCAN", "starting_structure": "a calculated one from the Materials Project", "slab": {"atoms": 170, "thickness_A": 22.6, "surface_cell": {"a": 8.74, "b": 12.59, "gamma": 90.0}}}, "ground_state": {"method": "r²SCAN", "program": "dft", "energy_above_hull_meV_per_atom": 0, "magnetic_order": "none"}, "notes_on_the_results": {"notes": ["As cut, the slab has an electric field inside, from a polar cut or from charge that passes between its sides, and it wasn't relaxed. Another termination of this face needn't have one. Such a field tilts a slab's levels, and makes its energy depend on its thickness. So its figures are unreliable, and none is given as a value."], "on_the_method": {"known_error": "None applies, since it gives no value."}}, "run_times": {"this_property": ["The learned potential PET-OMat, first guess at the structure, which DFT may not use (34 atoms): 9 s on 4 vCPUs (Intel Xeon).", "The learned potential PET-OMat, screening and relaxations of candidate slabs, 7 runs: from 11 s (at most 128 atoms) to 13 min (at most 128 atoms, 8 faces) on 16 vCPUs, summing to 45 min.", "r²SCAN single point, 15 runs: from 23 s (102 atoms, 2 k-points, cell with vacuum) to 35 min (204 atoms, 20 k-points, cell with vacuum) on 16 vCPUs (Intel Xeon), summing to 81 min.", "r²SCAN single point, 5 runs (34 atoms, 36 k-points): 47 to 89 s each on 4 vCPUs (Intel Xeon), summing to 5.5 min.", "r²SCAN relaxation in a fixed cell, 2 runs (4 k-points, cell with vacuum): 4.0 min (102 atoms, 12 steps) and 14 min (170 atoms, 17 steps) on 16 vCPUs (Intel Xeon).", "r²SCAN single point with band energies (170 atoms, 6 k-points, bands at 14 k-points, cell with vacuum): 4.8 min on 16 vCPUs (Intel Xeon).", "r²SCAN single point with band energies (34 atoms, 16 k-points, bands at 1 k-point): 19 s on 4 vCPUs (Intel Xeon).", "HSE06 single point, 2 runs: 37 s (34 atoms, 16 k-points) and 3.4 min (102 atoms, 2 k-points, cell with vacuum) on 16 vCPUs (Intel Xeon).", "Together these used 41 vCPU-hours.", "These runs were for 5 cuts of its faces together."]}}